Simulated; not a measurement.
{"what": "Modifying a surface, as before an etch: added O, on a monolayer of MoS₂", "coverage": "4 O atoms in the cell, which is 2.9 per nm², or 1/4 for each (1×1) cell of the unreconstructed face", "series": "The coverage changes, through 1, 4, 8, 12 and 16 in the cell.", "method": "Plane-wave PAW DFT in our DFT code, with a smooth cutoff centred on 570 eV, a Γ-centred 3×3 mesh, a dipole correction, and Gaussian smearing of 0.02 eV, extrapolated to zero. Slabs and gases were relaxed in r²SCAN+rVV10. RPBE, rev-vdW-DF2 and HSE06 are single points on the r²SCAN+rVV10 structures and lattice, and of those only rev-vdW-DF2 has dispersion. The cell keeps the untreated lattice, so a modified layer can be strained. Energies have no zero-point, thermal or spin–orbit terms, and none is a barrier. Each slab's energy had a search for lower electronic states, spin-polarised ones included (a lighter one in HSE06). Each gas is the lowest of a few shapes, in each functional's own lowest spin, which needn't be the measured ground state.", "starting_surface": "Mo₁₆S₃₂, over 139.5 Å². The sheet has the bulk crystal's lattice, and its lowest plane of atoms is held.", "search": "Basin hopping with short anneals, on the learned potentials PET-MAD-XS and PET-MAD-S (1.6), which have no spin, tried 8,276 structures, with the added atoms on the surface, in its bonds and beneath it. From the lowest, 200 more were tried on another learned potential. In at least one round the lowest there didn't count, as part of its layer had come off or stood too high. The lowest structures at a neighbouring coverage (after a further search) were also tried here, first on a learned potential. The surface's own atoms could move, but none was added or lost. A structure didn't count if a molecule had come off, if two like added atoms had bonded, if one lay among the held atoms, or if it stood over 6 Å above the starting top. DFT calculated 20 of them and relaxed 14, with PET-MAD-S choosing the optimiser's steps. The lowest in this cell needn't be the real surface's form, nor one that it can reach.", "known_errors": "This surface's values haven't been checked against measurements. On elemental metals, r²SCAN+rVV10 overbound 14 measured adatoms by a mean 12% of their bonds (0.41 eV), and RPBE erred by 5%. Against nine measured enthalpies of reactions among main-group gases, the bare electronic energies were off by a mean 2% (0.16 eV) in r²SCAN+rVV10, 8% in RPBE, 5% in rev-vdW-DF2 and 2% in HSE06. Against four of tungsten's fluorides, which also lack spin–orbit coupling, r²SCAN+rVV10 overbound by a mean 7% (0.9 eV). Removal energies haven't been checked against measurements, and aren't etch rates. They can jump by several eV between coverages, with how well the hole heals. Of about 1,600 whose remaining atoms another calculation also reached, a fifth were over 10% lower with the rest in its lowest known form. RPBE's removal energies can be far below the others'. In one test each on Si, TiN and HfO₂, relaxing the slabs in RPBE at its own volume raised them by 1, 5 and 19% (up to 0.65 eV), which closed under a fifth of that difference. A second search, twice as hard and from another seed, ended over 0.05 eV a cell above or below the first in 3 of 78 plain overlayers, and in 33 of 76 rebuilt layers. Those 33 differed by a median 3% of the mean reaction energy (0.04 eV), and four by over 10%. On the same structures and one k-point, VASP differed from our DFT code by a mean 0.7% in both 173 reaction energies (0.01 eV) and 100 removal energies (0.03 eV).", "lowest_structure_in_r²SCAN+rVV10": "The added atoms lie on the surface, and break none of its back bonds.", "reaction_energies_eV (negative is downhill)": [{"reaction": "1/2 O₂(g) → O(surface)", "mean_from_the_starting_surface": {"r²SCAN+rVV10": -0.52, "RPBE": -0.23, "rev-vdW-DF2": -0.52, "HSE06": -0.3}, "methods_on_its_sign": "they agree", "mean_from_1_to_4_in_the_cell": {"r²SCAN+rVV10": -0.51, "RPBE": -0.22, "rev-vdW-DF2": -0.51, "HSE06": -0.28}}, {"reaction": "O(g) → O(surface)", "mean_from_the_starting_surface": {"r²SCAN+rVV10": -3.35, "RPBE": -3.13, "rev-vdW-DF2": -3.6, "HSE06": -3.01}, "methods_on_its_sign": "they agree"}, {"reaction": "H₂O(g) → O(surface) + H₂(g)", "mean_from_the_starting_surface": {"r²SCAN+rVV10": 1.96, "RPBE": 2.13, "rev-vdW-DF2": 1.91, "HSE06": 2.32}, "methods_on_its_sign": "they agree"}], "taking_off_an_atom": {"about": "The energy to take one atom of the surface into the gas, alone or with ligands from within 5 Å. PET-MAD-S ranked up to 12 unlike atoms that have enough within that reach, mostly with only their own and the nearest others, and DFT relaxed what the easiest of those left behind. That had no further search, so each value is an upper bound on its reaction's energy in this cell. A lone atom was taken from a modified site. Bonds and moves are net changes, since a like atom can drop into the hole. Only these products were tried.", "from_this_surface": [{"leaves_as": "SO(g)", "its_unpaired_electrons_in_r²SCAN+rVV10": 2, "energy_eV": {"r²SCAN+rVV10": 3.59, "RPBE": 2.47, "rev-vdW-DF2": 3.49, "HSE06": 3.3}, "methods_on_the_sign": "they agree", "bonds_cut": {"Mo–S": 3, "O–S": 1}, "its_ligands": "It had none of its 1 ligand, and took 1 from other atoms.", "atoms_tried": 7, "largest_move_of_the_rest_Å": 0.09}, {"leaves_as": "MoO₃(g)", "its_unpaired_electrons_in_r²SCAN+rVV10": 0, "energy_eV": {"r²SCAN+rVV10": 5.25, "RPBE": 3.2, "rev-vdW-DF2": 4.56, "HSE06": 5.37}, "methods_on_the_sign": "they agree", "bonds_cut": {"Mo–S": 6, "O–S": 3}, "its_ligands": "It had none of its 3 ligands, and took 3 from other atoms.", "atoms_tried": 2, "largest_move_of_the_rest_Å": 0.1, "doubts": ["Some of these results are doubtful; see the notes after them."], "notes_on_the_results": {"doubts": ["In r²SCAN+rVV10 the program warned of: unconfirmed state.", "In RPBE the program warned of: unconfirmed state.", "In rev-vdW-DF2 the program warned of: unconfirmed state."]}}, {"leaves_as": "SO₂(g)", "its_unpaired_electrons_in_r²SCAN+rVV10": 0, "energy_eV": {"r²SCAN+rVV10": 1.29, "RPBE": -0.02, "rev-vdW-DF2": 1.05, "HSE06": 0.8}, "methods_on_the_sign": "too near zero to tell", "bonds_cut": {"Mo–S": 3, "O–S": 1}, "its_ligands": "It had 1 of its 2 ligands, and took 1 from other atoms.", "atoms_tried": 4, "largest_move_of_the_rest_Å": 0.11, "with_the_rest_in_its_lowest_known_form": {"about": "Another calculation reached a lower structure of the remaining atoms, as the surface with S replaced by 2 O (1 in the cell). Getting there from this one may take several hops, which weren't calculated.", "energy_eV": {"r²SCAN+rVV10": -2.41, "RPBE": -3.27, "rev-vdW-DF2": -2.54, "HSE06": -2.75}}}], "from_the_starting_surface": [{"leaves_as": "S(g)", "its_unpaired_electrons_in_r²SCAN+rVV10": 2, "energy_eV": {"r²SCAN+rVV10": 6.11, "RPBE": 5.17, "rev-vdW-DF2": 6.06, "HSE06": 5.93}, "methods_on_the_sign": "they agree", "bonds_cut": {"Mo–S": 3}, "atoms_tried": 1, "largest_move_of_the_rest_Å": 0.07}]}, "the_modified_layer": {"about": "All in r²SCAN+rVV10, as means over each group. For the surface's own atoms, two numbers are the values before and after the modification. Bonds are judged by distance. A back bond joins two of the starting surface's atoms, other than H and terminal groups, and counts as broken once it's 25% longer or another atom has gone into it. ICOHP (more negative for a stronger covalent bond, and not a bond energy) and the bond order ICOBI come from our DFT code's own, still provisional projection, and compare only between bonds of the same elements. Bader's charges are left out where their basins are in doubt. Löwdin's depend on the projection, and show only trends.", "added_atoms": [{"atoms": "4 O, bonded to 1 S", "height_over_those_Å": 1.47, "Bader_charge_e": -1.2, "Löwdin_charge_e": -0.63, "O–S": {"length_Å": 1.469, "ICOHP_eV": -12.58, "ICOBI": 1.12}}], "lowest_and_highest_added_atom_over_the_starting_top_Å": [1.38, 1.39], "mean_distance_to_the_nearest_like_added_atom_Å": {"O": 4.37}, "the_surface's_atoms": [{"atoms": "4 S, bonded to 1 O of the added atoms", "rise_Å": -0.08, "Bader_charge_e": [-0.66, 0.56], "change_of_Löwdin_charge_e": 0.99, "back_bonds_an_atom": {"before": 3.0, "kept": 3.0}, "kept_back_bonds": {"to": "Mo", "length_Å": [2.403, 2.373], "ICOHP_eV": [-3.46, -3.53], "ICOBI": [0.652, 0.56]}}], "broken_back_bonds_in_the_cell": 0}, "levels_eV": {"about": "The edges are the highest filled and lowest empty levels on the mesh, from the vacuum over the top face.", "edges": {"r²SCAN+rVV10": {"before": {"whole_slab": [-6.16, -4.4]}, "after": {"whole_slab": [-7.12, -5.45]}}, "HSE06": {"before": {"whole_slab": [-6.38, -4.23]}, "after": {"whole_slab": [-7.41, -5.4]}}}, "rise_of_the_vacuum_level_over_the_held_atoms'_potential": {"r²SCAN+rVV10": 1.03, "RPBE": 1.0, "rev-vdW-DF2": 1.01, "HSE06": 1.13}}, "other_structures": {"others_that_r²SCAN+rVV10_relaxed_to_within_0.01_to_0.2_eV_a_cell": 1, "some_with_other_sites_or_bonds (which needn't be the next lowest)": [{"r²SCAN+rVV10_energy_above_this_one_eV_a_cell": 0.31, "added_atoms": "3 O bonded to 1 S; 1 O bonded to 3 Mo and 1 S, with at least one of those over 0.6 Å above it. Broken bonds of the surface's own: 3."}]}, "structure": {"about": "Relaxed in r²SCAN+rVV10, in Cartesian Å, and without its 0 deepest atoms.", "cell": [[12.693, 0.0, 0.0], [-6.346, 10.992, 0.0], [0.0, 0.0, 23.0]], "added": ["O 0.03 3.69 6.51", "O 6.35 3.66 6.51", "O 11.10 0.88 6.51", "O -3.17 9.17 6.50"], "others": ["S 9.52 3.67 5.14", "S 1.59 0.92 5.14", "S 7.93 6.41 5.14", "S -1.59 6.41 5.13", "S 4.76 0.92 5.13", "S 7.93 0.92 5.13", "S 6.35 9.16 5.13", "S 3.17 3.67 5.13", "S 3.17 9.16 5.13", "S 1.59 6.41 5.13", "S 0.00 9.16 5.13", "S 4.76 6.41 5.13", "S 0.01 3.67 5.04", "S 11.10 0.91 5.04", "S 6.34 3.66 5.04", "S -3.17 9.17 5.03", "Mo 6.35 7.33 3.57", "Mo 3.17 1.83 3.57", "Mo 1.59 10.08 3.57", "Mo 0.00 7.33 3.57", "Mo 3.17 7.33 3.57", "Mo 7.96 4.60 3.56", "Mo 9.50 1.85 3.56", "Mo -1.61 4.59 3.56", "Mo -3.17 7.31 3.56", "Mo 6.34 1.81 3.56", "Mo 4.74 4.59 3.56", "Mo -4.78 10.09 3.56", "Mo -1.57 10.09 3.56", "Mo 4.76 10.05 3.56", "Mo 1.61 4.59 3.56", "Mo 0.02 1.82 3.55", "S 7.93 6.41 2.01", "S 7.93 0.92 2.01", "S 6.35 3.67 2.01", "S 4.76 6.41 2.01", "S 9.52 3.67 2.01", "S -1.59 6.41 2.01", "S 0.00 9.16 2.01", "S 3.17 9.16 2.01", "S 1.59 6.41 2.01", "S -3.17 9.16 2.01", "S 6.35 9.16 2.01", "S 3.17 3.67 2.01", "S 4.76 0.92 2.01", "S 11.10 0.92 2.01", "S 0.00 3.67 2.01", "S 1.59 0.92 2.00"]}, "run_times": ["r²SCAN+rVV10 relaxation of the starting surface in our DFT code, with other functionals' single points (48 atoms): 445 s on 16 vCPUs (AMD EPYC).", "r²SCAN+rVV10 relaxations of a gas in our DFT code, with other functionals' single points, 8 runs (1 to 4 atoms): 29 to 800 s each on 8 vCPUs (AMD EPYC).", "relaxations with the treatment undone, on the learned potential PET-MAD-S (1.6): 23 s on 16 vCPUs (AMD EPYC).", "r²SCAN+rVV10 relaxations of the surfaces that products leave behind, in our DFT code, with other functionals' single points, 3 runs (47 to 50 atoms): 593 to 3,901 s each on 16 vCPUs (AMD EPYC, Intel Xeon).", "HSE06 single points in our DFT code, from r²SCAN+rVV10's states, 2 runs (47 to 50 atoms): 36 to 60 s each on one H100.", "basin hopping on the learned potentials PET-MAD-XS and PET-MAD-S (1.6), 3 runs (52 atoms): 594 to 874 s each on 16 vCPUs (AMD EPYC).", "random changes to structures, with no calculation: 6 s on 4 vCPUs (AMD EPYC).", "relaxations with a learned potential, and not DFT, 2 runs (52 atoms): 1 to 18 s each on one shared H100.", "r²SCAN+rVV10 relaxations of a coverage's candidates in our DFT code, with other functionals' single points (52 atoms): 2,262 s on 16 vCPUs (AMD EPYC).", "HSE06 single points in our DFT code, from r²SCAN+rVV10's states (50 atoms): 107 s on one H200."]}